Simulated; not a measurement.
{"formula": "GeOSe", "space_group": "P2_1/c", "property": "lattice thermal conductivity", "of": {"temperature_K": 300}, "method": {"name": "the phonons' Boltzmann equation with three-phonon, four-phonon and isotope scattering, and wave-like tunnelling between branches, on forces from r²SCAN+rVV10", "program": "The DFT code, and phono3py 4.13, with our own scripts for the force constants, the four-phonon rates and the isotopes' scattering", "known_error": "In our test of r²SCAN+rVV10 near 300 K on 14 crystals of layers or chains, and none of molecules, it was typically a factor of 1.4 from the measured value, and mostly too high. Our first tests had four-phonon rates from the quartic constants alone. With this record's method, on r²SCAN's or r²SCAN+rVV10's forces from the DFT code, 68 crystals' conductivities near 300 K lay a median of 12% above their measured values, and missed them by a factor of 1.3 on average. Most of those have no molecular ion."}, "notes": ["The crystal is taken as perfectly ordered, and any mixing of its elements on one kind of site, as in a solid solution, would usually lower the conductivity, and greatly if their masses differ widely.", "The conductivity is a mean over directions, for the perfect lattice as it is at 0 K, whether or not that survives to this temperature.", "The force constants were fitted to the forces in 118 randomly displaced supercells, with Born charges found by perturbation theory with r²SCAN.", "Across weak bonds the value is the least sure: in three layered crystals, other random supercells moved it by 11 to 24%, and the ratio of the best direction to the worst by up to 37%.", "The strongest bonds set the cubic forces' share, which says little of a loosely held atom.", "The carriers' medians are weighted by the heat that each mode carries, and that of the free path needn't be the product of the other two. These medians follow whichever modes still carry the heat, so more scattering can raise them.", "The carriers' speed along a direction is only its part that way, and the figures that name no direction are of the mean.", "Branches are counted from the lowest at each wavevector.", "The phonons' mesh has 693 wavevectors, and a listed mode's share of the heat is that of all its equivalent wavevectors together. The modes nearest Γ also stand for the longer waves that the mesh misses, so their shares, and those of the lowest frequencies, depend on the mesh. The four-phonon rates are sampled at random, so the lifetime and share of a mode that is scattered mostly that way can be far off.", "Tunnelling between branches is in the conductivity, and is left out of the shares of the heat and of the medians.", "Wavevectors q are in the reciprocal axes of the conventional cell.", "The remaining notes are on the crystal's structure and ground state.", "The gap in r²SCAN+rVV10 is typically 20 to 30% too narrow, by our tests."], "caution": "Some of these results are doubtful; see the notes after them.", "values": {"conductivity_W_per_m_K": 2.3, "conductivity_by_axis_W_per_m_K": {"a": 0.75, "b": 2.6, "c": 3.7}, "principal_conductivities_W_per_m_K": [0.61, 2.6, 3.7], "isotopically_pure_conductivity_W_per_m_K": 2.4, "conductivity_in_100_nm_grains_W_per_m_K": 2.1, "conductivity_by_axis_within_one_100_nm_grain_W_per_m_K": {"a": 0.62, "b": 2.4, "c": 3.3}, "frequency_below_which_heat_is_carried_in_100_nm_grains_cm-1": {"50%": 76, "90%": 226}, "percent_of_heat_by_the_lowest_three_branches_in_100_nm_grains": 28, "lattice_thermal_diffusivity_mm2_per_s": 1.5, "isochoric_heat_capacity_MJ_per_m3_K": 1.58, "heat_carriers": {"median_free_path_nm": 8.6, "median_speed_km_per_s": 1.8, "median_lifetime_ps": 4.5, "percent_of_heat_capacity_that_carries_half_the_heat": 5.9}, "heat_carriers_along_the_best_direction": {"median_speed_km_per_s": 1.9, "median_lifetime_ps": 4.9, "percent_of_heat_capacity_that_carries_half_the_heat": 2.7}, "heat_carriers_along_the_worst_direction": {"median_speed_km_per_s": 1.0, "median_lifetime_ps": 12, "percent_of_heat_capacity_that_carries_half_the_heat": 0.49}, "frequency_below_which_heat_is_carried_cm-1": {"50%": 71, "90%": 215}, "percent_of_heat_by_frequency_cm-1": {"0 to 50": 34, "50 to 100": 30, "100 to 150": 13, "150 to 200": 10, "200 to 250": 5, "250 to 300": 2, "300 to 350": 2, "over 350": 4}, "percent_of_heat_by_branch": {"1": 15, "2": 11, "3": 7, "4": 1, "5": 9, "6": 7, "7 to 36": 50}, "modes_that_carry_the_most_heat": [{"branch": 2, "at": "q = (0, 0, 1/9)", "equivalent_wavevectors": 2, "frequency_cm-1": 12, "speed_km_per_s": 2.3, "lifetime_ps": 70, "percent_of_heat": 1.2}, {"branch": 3, "at": "q = (1/7, 0, 0)", "equivalent_wavevectors": 2, "frequency_cm-1": 14, "speed_km_per_s": 2.7, "lifetime_ps": 31, "percent_of_heat": 1.0}, {"branch": 3, "at": "q = (0, 1/11, 0)", "equivalent_wavevectors": 2, "frequency_cm-1": 18, "speed_km_per_s": 2.9, "lifetime_ps": 25, "percent_of_heat": 0.8}, {"branch": 3, "at": "q = (0, 1/11, 1/9)", "equivalent_wavevectors": 4, "frequency_cm-1": 26, "speed_km_per_s": 3.4, "lifetime_ps": 9.1, "percent_of_heat": 0.7}, {"branch": 1, "at": "q = (0, 1/11, 1/9)", "equivalent_wavevectors": 4, "frequency_cm-1": 16, "speed_km_per_s": 2.0, "lifetime_ps": 26, "percent_of_heat": 0.7}, {"branch": 2, "at": "q = (1/7, 0, 0)", "equivalent_wavevectors": 2, "frequency_cm-1": 13, "speed_km_per_s": 2.7, "lifetime_ps": 20, "percent_of_heat": 0.6}, {"branch": 3, "at": "q = (1/7, 1/11, 0)", "equivalent_wavevectors": 4, "frequency_cm-1": 24, "speed_km_per_s": 2.5, "lifetime_ps": 12, "percent_of_heat": 0.5}, {"branch": 2, "at": "q = (0, 1/11, 2/9)", "equivalent_wavevectors": 4, "frequency_cm-1": 26, "speed_km_per_s": 2.2, "lifetime_ps": 21, "percent_of_heat": 0.5}], "heat_capacity_weighted_anharmonic_linewidth_percent_of_frequency": 2.2, "cubic_forces_at_classical_thermal_displacements_percent_of_harmonic": 16, "four_phonon_percent_of_heat_carrying_phonons_scattering": 16, "tunnelling_percent_of_conductivity": 6}, "structure": {"cell": {"a": 7.52, "b": 4.986, "c": 7.128, "beta": 102.85}, "sites": [["Ge", "4e", 0.139, 0.1841, 0.2831], ["O", "4e", 0.0664, 0.6471, 0.7185], ["Se", "4e", 0.3357, 0.1806, 0.5893]], "relaxed_in": "r²SCAN+rVV10", "starting_structure": "a calculated one from the Alexandria database"}, "ground_state": {"method": "r²SCAN+rVV10", "program": "dft", "energy_above_hull_meV_per_atom": 104, "magnetic_order": "none"}, "notes_on_the_results": {"notes": ["The isotopes' scattering is by Tamura's formula, with each atom's density of modes from our own sum over 27,777 wavevectors, in place of phono3py's widths.", "The four-phonon rates are our own sum of the golden rule. Beside the quartic constants, their amplitude has the cubic ones in second order, which cancel much of the quartic term where stiff bonds swing.", "Resonances, which the three-phonon rates already count, are subtracted from the four-phonon ones, and a rate that then falls below zero is set to zero.", "The direction of the lowest principal value lies 1° from the normal to b and c.", "The conductivity would be 25% higher without four-phonon scattering, and 2% lower in the relaxation-time approximation.", "Our own correction for the longest sound waves, which phono3py's mesh samples poorly, gives 4% of the conductivity.", "The grains' walls are taken to scatter every phonon. The conductivity in grains includes 0.14 W/(m K) of tunnelling, which was calculated again with the walls' scattering added to the modes' widths. The values by axis within one grain include tunnelling.", "Tunnelling isn't calculated again for the mean values without four-phonon scattering and with one isotope of each element, but is held at 0.14 W/(m K).", "By the fitted force constants, the lowest optical mode at Γ is 32 cm⁻¹, moving the atoms mostly along b, with 85% of its kinetic energy on Se and 12% on O; and the lowest mode of the waves that double the cell, at q = (1/2, 0, 0), is 29 cm⁻¹, moving the atoms mostly along b, with 45% of its kinetic energy on Ge, 45% on Se and 11% on O. Under 40 cm⁻¹ the fit can be off by tens of cm⁻¹, and can hide a weak instability. A mode can be low because its atoms are heavy, so these shares needn't show which atom is held most loosely.", "A separate calculation of its harmonic spectrum, by frozen waves, found no imaginary mode at its own wavevectors.", "The remaining notes are on the crystal's structure and ground state.", "The crystal's relaxation moved far from the starting structure."]}, "run_times": {"this_property": ["Drawing of randomly displaced supercells: 2 s on 4 vCPUs (AMD EPYC).", "r²SCAN+rVV10 single point, 34 runs: from 12 s (36 atoms, 4 k-points) to 30 s (60 atoms, 2 k-points) on 4 vCPUs (AMD EPYC), summing to 11 min.", "r²SCAN+rVV10 single point, 88 runs: from 7 s (48 atoms, 4 k-points) to 19 s (60 atoms, 6 k-points) on 16 vCPUs (AMD EPYC), summing to 17 min.", "r²SCAN DFPT permittivity and Born charges with their ground state (12 atoms, 54 k-points, further k-points of its own for the field's response): 37 s on 16 vCPUs (AMD EPYC).", "phono3py and our own script, phonon Boltzmann transport with three-phonon scattering and randomly sampled four-phonon processes, after a fit of force constants to given forces (12 atoms, 693 three-phonon q-points): 10 min on 16 vCPUs (AMD EPYC).", "Together these used 8.0 vCPU-hours."]}}